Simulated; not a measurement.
{"formula": "C3H4KN3OS3", "space_group": "P-1", "property": "surface energy and band edges", "of": {"face": "(1 0 1)", "termination": "NS3, with C3H3N at 0.27 Å beneath it as cut"}, "method": {"name": "r²SCAN+rVV10 on a slab, with HSE06 for the band edges that are marked so", "program": "dft", "known_error": "In our tests on ten faces, ionisation energies were on average 0.4 eV off in HSE06 and 0.8 in r²SCAN, and up to 1.1 and 1.7 too low (MgO), and seven faces' affinities 0.3 and 0.4 eV off on average, and up to 0.9 and 1.2; the surface energy is untested."}, "notes": ["The cut breaks 3.1 K–S (3.30 to 3.36 Å) and 1.6 K–N (3.12 Å) bonds per nm², besides 1.6 H···S (2.36 Å) hydrogen bonds, for the two new faces together.", "The slab is bare and stoichiometric. A learned potential (PET-OMat) chose its cut and starting positions, from which r²SCAN+rVV10 relaxed it, with its middle held. A reconstruction may have been missed.", "The remaining notes are on the crystal's structure and ground state.", "The gap in r²SCAN+rVV10 is typically 20 to 30% too narrow, by our tests."], "values": {"surface_energy_J_per_m2": 0.18, "ionisation_energy_eV": 5.97, "electron_affinity_eV": 3.48, "ionisation_energy_hse06_eV": 6.33, "electron_affinity_hse06_eV": 3.18, "gap_at_face_eV": 2.49, "tensile_surface_stress_averaged_over_directions_N_per_m": 0.0, "outer_atoms_move_out_from_slab_middle_A": {"N": -0.21, "S": {"least": -0.42, "greatest": -0.04}}}, "structure": {"cell": {"a": 7.143, "b": 10.264, "c": 11.563, "alpha": 75.94, "beta": 81.53, "gamma": 88.87}, "sites": [["K", "2i", 0.2247, 0.3727, 0.4035], ["K", "2i", 0.2298, 0.5652, 0.0482], ["C", "2i", 0.0781, 0.2353, 0.0998], ["C", "2i", 0.1903, 0.0272, 0.0592], ["C", "2i", 0.2253, 0.027, 0.5206], ["C", "2i", 0.2599, 0.2396, 0.9164], ["C", "2i", 0.3266, 0.8146, 0.4825], ["C", "2i", 0.4056, 0.0252, 0.3381], ["O", "2i", 0.0563, 0.5906, 0.2891], ["O", "2i", 0.4793, 0.4132, 0.1694], ["N", "2i", 0.087, 0.098, 0.1301], ["N", "2i", 0.1626, 0.3059, 0.992], ["N", "2i", 0.2402, 0.8895, 0.5554], ["N", "2i", 0.2742, 0.1025, 0.9516], ["N", "2i", 0.3113, 0.0943, 0.412], ["N", "2i", 0.407, 0.8866, 0.3729], ["H", "2i", 0.0196, 0.0445, 0.2131], ["H", "2i", 0.0872, 0.682, 0.2891], ["H", "2i", 0.0748, 0.4044, 0.7261], ["H", "2i", 0.1759, 0.8385, 0.6397], ["H", "2i", 0.3503, 0.0519, 0.8934], ["H", "2i", 0.4301, 0.5397, 0.7996], ["H", "2i", 0.4802, 0.8342, 0.3156], ["H", "2i", 0.4943, 0.6832, 0.8074], ["S", "2i", 0.0433, 0.6865, 0.8004], ["S", "2i", 0.1036, 0.106, 0.6191], ["S", "2i", 0.2136, 0.8617, 0.1024], ["S", "2i", 0.3339, 0.6468, 0.5255], ["S", "2i", 0.3683, 0.3192, 0.7779], ["S", "2i", 0.4712, 0.8995, 0.7967]], "relaxed_in": "r²SCAN+rVV10", "starting_structure": "a measured one from the Crystallography Open Database", "slab": {"atoms": 180, "thickness_A": 19.2, "surface_cell": {"a": 10.26, "b": 12.66, "gamma": 77.8}}}, "ground_state": {"method": "r²SCAN+rVV10", "program": "dft", "energy_above_hull_meV_per_atom": 79, "magnetic_order": "none"}, "notes_on_the_results": {"notes": ["Another cut of this face gives 0.2 J/m²."]}, "run_times": {"this_property": ["The learned potential PET-OMat, first guess at the structure, which DFT may not use (60 atoms): 35 s on 4 vCPUs (AMD EPYC).", "The learned potential PET-OMat, screening and relaxations of candidate slabs, 4 runs: from 6.3 min (at most 128 atoms, 1 face) to 22 min (at most 128 atoms, 9 faces) on 16 vCPUs, summing to 52 min.", "r²SCAN+rVV10 relaxation in a fixed cell, 7 runs (cell with vacuum): from 69 s (120 atoms, 4 k-points, 8 steps) to 3.4 min (120 atoms, 4 k-points, 10 steps) on 16 vCPUs (Intel Xeon), summing to 18 min.", "r²SCAN+rVV10 single point, 13 runs: from 15 s (60 atoms, 18 k-points) to 2.2 min (120 atoms, 4 k-points, cell with vacuum) on 16 vCPUs (Intel Xeon), summing to 10 min.", "r²SCAN+rVV10 single point with band energies, 5 runs: from 7 s (60 atoms, 12 k-points, bands at 1 k-point) to 2.7 min (180 atoms, 4 k-points, bands at 14 k-points, cell with vacuum) on 16 vCPUs, summing to 8.0 min.", "HSE06 single point with band energies (60 atoms, 12 k-points, bands at 1 k-point): 44 s on 32 vCPUs (Intel Xeon).", "HSE06 single point, 3 runs (120 atoms, 2 k-points, cell with vacuum): 2.4 to 3.7 min each on 16 vCPUs (Intel Xeon), summing to 8.5 min.", "Together these used 26 vCPU-hours.", "These runs were for 4 cuts of its faces together."]}}